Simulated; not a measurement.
{"subject": "Diffusion of one Co adatom on Mo(110) with Cu in a quarter of its top layer", "series": ["Adatoms on Mo(110) with Cu in a quarter of its top layer, in which the adatom changes", "Co adatoms on Mo(110), with a solute in a quarter of its top layer, in which the solute changes"], "substrate": "The cell has Cu₄Mo₆₀ and one adatom, in 10.89 × 10.89 Å at 109°, and is 22.2 Å high. It was cut from the bcc crystal (a = 3.143 Å in r²SCAN+rVV10), with close-packed rows along x, and its lowest 32 atoms are held. The added element's arrangement is a chosen model, p(2×2), and wasn't compared with others, such as mixed, clustered or misfitted ones. The clean slab was relaxed in each semilocal method, also from one random shake, which found nothing lower by over 0.02 eV. No other reconstruction was tried, whatever the real face does.", "method": {"r²SCAN+rVV10": "Plane-wave PAW in the DFT code, with a cutoff of 510 eV (the middle of a smooth one), 3 × 3 k-points centred on Γ, Gaussian smearing of 0.15 eV extrapolated to zero, and a dipole correction. Spin is collinear, with a free moment. Each site and saddle is converged to 0.03 eV/Å on DFT's own forces, and each saddle's DFT curvature along its path is negative or nearly zero, unless a doubt says otherwise. Forces had an SCF tolerance of 1e-6 eV an atom, which is looser than the default. Each energy had the default, and the program's search for lower electronic states.", "PBEsol": "Converged in the same way at its own lattice constant (-0.4%), with a cutoff of 420 eV. r²SCAN+rVV10's points didn't give its barriers, so it had a search of its own, from those paths.", "RPBE": "Converged in the same way at its own lattice constant (+1.0%), with a cutoff of 420 eV. r²SCAN+rVV10's points didn't give its barriers, so it had a search of its own, from those paths.", "search": "The learned potential PET-OMat-S v1.0.0, corrected to this case's 35 r²SCAN+rVV10 points, proposed the structures. From 14 unlike places it found 2 sites and traced 4 paths between sites, and 5 exchanges with one surface atom, of which DFT followed the lowest if it came within about 0.6 eV of the hops. Every energy here is DFT's, but which sites a saddle joins, and the stability of each point in other directions, rest on that corrected potential.", "left_out": "The energies have no zero-point or thermal part, and no spin–orbit coupling. The cell is neutral, and the surface has no defects but those named."}, "known_errors": ["No measurement on a strained, capped, alloyed or partly covered metal was compared. Against 87 measured barriers on flat faces, mostly of metals, r²SCAN+rVV10's median error is 26% (0.08 eV), more often too high than too low, which misses our mark of 20%. Between cases that share an adatom or a substrate and differ by over 0.1 eV, it has the right order in 169 of 186 pairs, with a mean error of 47% of the mean difference. The measurements have errors too, and those of different laboratories sometimes differ severalfold. On the 67 that all three have, the median errors are 25% in r²SCAN+rVV10, 26% in PBEsol and 19% in RPBE.", "Against 26 measured adsorption energies of metal atoms, nearly all on metals, r²SCAN+rVV10's median error is 26% (0.53 eV; always guessing the measured median gives 15%), and it binds too strongly in 21. That misses our mark of 10%.", "A harder search from other starts, begun on another potential, was made for 24 random cases of this sort. It changed none of 31 barriers by over 0.03 eV, and 2 more had a value in only one of the searches. Rearranged structures are only met by chance, and it met one over 0.1 eV below the usual search's lowest in 1 of those cases. In one its lowest site was 1.6 eV (20%) higher.", "In 15 random cases on flat metals, two more layers with a finer k-mesh and more vacuum changed barriers by a mean of 0.01 eV (2% of their mean size) and at most 0.03 eV, and adsorption energies by a mean of 0.04 eV (1% or less of their mean size) and at most 0.14 eV. In 1 case the larger cell gave no barrier. In one more the two cells' lowest sites were unlike structures, 2.8 eV apart.", "In 11 random cases on flat metals, a wider cell changed barriers by a mean of 0.01 eV (3% of their mean size) and at most 0.07 eV, and adsorption energies by a mean of 0.04 eV (1% of their mean size) and at most 0.11 eV. In one more the two cells' lowest sites were unlike structures, 1.1 eV apart."], "meanings": "An adsorption energy is from the clean slab and the free atom, and is negative where the atom binds. A barrier for hopping is the highest saddle on the lowest route that was found from the adatom's lowest site to a copy of it, less that site's energy. A structure counts as rearranged, and not as a site, if an atom of the slab has left its place, or if the adatom lies over 2 Å below where it would touch the slab from above (by covalent radii). In an exchange the adatom takes a surface atom's place, and that atom becomes the adatom. Its barrier also counts from the lowest site.", "doubts": ["Some of these results are doubtful; see the notes after them."], "energies_eV": {"barrier for hopping, in the easiest direction": {"r²SCAN+rVV10": 0.555, "PBEsol": 0.762, "RPBE": 0.655}, "barrier for exchange with a surface atom": {"r²SCAN+rVV10": 0.97, "PBEsol": 0.798, "RPBE": 0.781}, "adsorption energy": {"r²SCAN+rVV10": -4.204, "PBEsol": -5.102, "RPBE": -3.796}}, "agreement_between_methods": ["The barrier for hopping spans 0.207 eV among these 3 methods, or 31% of their mean size.", "The adsorption energy spans 1.306 eV among these 3 methods, or 30% of their mean size.", "Of the easiest hop and exchange, the easiest hop is lower in r²SCAN+rVV10, PBEsol and RPBE.", "They agree on the sign of each energy that more than one of them gives."], "rates_per_second": {"about": "At 25, 100, 250 and 400 °C, for crossing one copy of that saddle from the site that its barrier counts from, by transition-state theory with no tunnelling or recrossing. The prefactors haven't been checked against measurements, and an error of 0.1 eV in a barrier changes a rate 49-fold at 25 °C and 5.6-fold at 400 °C.", "hopping, in the easiest direction": {"prefactor": "6.2e12, 7.8e12, 1.1e13, 1.4e13 (assumed to be kT/h, so these rates may be tenfold off or more)", "r²SCAN+rVV10": "2.6e3, 2.5e5, 4.9e7, 9.8e8", "PBEsol": "8.2e-1, 4.0e2, 5.0e5, 2.8e7", "RPBE": "5.3e1, 1.1e4, 5.3e6, 1.8e8", "fastest_over_slowest": "3.2e3, 6.2e2, 99, 35"}, "exchange with a surface atom": {"prefactor": "6.2e12, 7.8e12, 1.1e13, 1.4e13 (assumed to be kT/h, so these rates may be tenfold off or more)", "r²SCAN+rVV10": "2.5e-4, 6.2e-1, 4.9e3, 7.7e5", "PBEsol": "2.0e-1, 1.3e2, 2.2e5, 1.5e7", "RPBE": "3.9e-1, 2.2e2, 3.3e5, 2.0e7", "fastest_over_slowest": "1.6e3, 3.6e2, 66, 26"}}, "routes_in_r²SCAN+rVV10": {"barrier for hopping, in the easiest direction": "Routes of this height span the whole plane. On the corrected potential one of them has 2 moves, of 2.7 and 2.7 Å, and advances by (-5.5, 0.0) Å.", "barrier for exchange with a surface atom": "On the corrected potential the Cu atom that is pushed out ends 2.9 Å from where the adatom was."}, "sites_and_saddles_in_r²SCAN+rVV10": {"lowest site": {"place": "a long bridge (the lattice's own site)", "nearest_neighbours_A": "1 Cu at 2.35, 1 Mo at 2.40, 2 Mo at 2.62", "height_over_the_clean_slab's_outermost_atom_A": 1.56, "most_displaced_atom_of_the_slab": "Cu, by 0.23 Å", "adatom's_Bader_charge_e": -0.19, "adatom's_Hirshfeld_moment_muB": 1.97, "cell's_moment_muB": 1.92, "change_in_the_work_function_eV": -0.09, "atoms_around_the_adatom_A": "Co 0.00 0.00 0.00; Cu 1.00 1.41 -1.59; Mo -1.06 -1.50 -1.55; Mo -1.78 1.20 -1.51; Mo 1.72 -1.28 -1.51; Mo -0.06 -0.09 -3.66; Mo -0.06 3.85 -1.56; Mo 3.65 1.22 -1.56"}, "saddle of the hop": {"energy_over_the_lowest_site_eV": 0.555, "place": "0.2 Å from a short bridge", "nearest_neighbours_A": "1 Cu at 2.31, 1 Mo at 2.37", "height_over_the_clean_slab's_outermost_atom_A": 1.8, "most_displaced_atom_of_the_slab": "Cu, by 0.17 Å", "adatom's_Bader_charge_e": -0.06, "adatom's_Hirshfeld_moment_muB": 2.22, "cell's_moment_muB": 2.37, "change_in_the_work_function_eV": -0.16, "adatom's_rough_share_of_the_motion_along_the_path": 0.95, "atoms_around_the_adatom_A": "Co 0.00 0.00 0.00; Cu 1.33 0.04 -1.89; Mo -1.55 0.04 -1.78; Mo 0.26 2.53 -1.75; Mo -0.62 -2.48 -1.77; Mo 2.08 -2.55 -1.78; Mo -2.46 2.62 -1.80; Mo 0.24 -1.26 -3.91; Mo -0.58 1.30 -3.87"}, "saddle of the exchange": {"energy_over_the_lowest_site_eV": 0.97, "nearest_neighbours_A": "1 Cu at 2.26, 1 Mo at 2.41, 2 Mo at 2.45", "height_over_the_clean_slab's_outermost_atom_A": 1.04, "most_displaced_atom_of_the_slab": "Cu, by 1.55 Å, with its neighbours 1 Co at 2.26, 1 Mo at 2.52, 2 Mo at 2.56 Å", "adatom's_Bader_charge_e": -0.3, "adatom's_Hirshfeld_moment_muB": 1.67, "cell's_moment_muB": 1.12, "change_in_the_work_function_eV": 0.19, "adatom's_rough_share_of_the_motion_along_the_path": 0.44, "atoms_around_the_adatom_A": "Co 0.00 0.00 0.00; Cu 1.30 1.84 0.09; Mo -1.25 -1.77 -1.04; Mo 1.60 -1.54 -1.04; Mo -1.99 1.00 -1.04; Mo -0.22 -0.31 -3.09; Mo -0.23 3.55 -1.04; Mo 3.43 0.97 -1.04; Mo 2.46 -0.26 -3.12; Mo -1.06 2.24 -3.12; Mo 1.61 2.28 -3.11"}, "end of the exchange": {"nearest_neighbours_A": "1 Cu at 2.35, 1 Mo at 2.51, 3 Mo at 2.63, 2 Mo at 2.73, 2 Mo at 2.94", "height_over_the_clean_slab's_outermost_atom_A": -0.1, "most_displaced_atom_of_the_slab": "Cu, by 2.22 Å, with its neighbours 1 Co at 2.35, 1 Mo at 2.53, 2 Mo at 2.74 Å", "place": "in the place of the atom that it pushed out", "adatom's_Bader_charge_e": -0.32, "adatom's_Hirshfeld_moment_muB": 1.71, "cell's_moment_muB": 1.84, "change_in_the_work_function_eV": -0.04, "atoms_around_the_adatom_A": "Co 0.00 0.00 0.00; Cu 0.87 1.22 1.81; Mo -0.86 -1.21 -2.02; Mo 0.98 -2.44 0.11; Mo -2.62 0.11 0.11; Mo 0.99 1.40 -2.00; Mo -0.81 2.60 0.14; Mo 2.72 0.10 0.14; Mo -1.71 1.35 -1.98; Mo 1.84 -1.16 -1.98; Mo -1.76 -2.49 0.07; Mo 1.93 2.73 0.09"}, "other site 1": {"energy_over_the_lowest_site_eV": 0.171, "place": "a long bridge (the lattice's own site)", "nearest_neighbours_A": "2 Mo at 2.35, 1 Cu at 2.70, 1 Mo at 2.75", "height_over_the_clean_slab's_outermost_atom_A": 1.7, "most_displaced_atom_of_the_slab": "Cu, by 0.15 Å", "adatom's_Bader_charge_e": -0.27, "adatom's_Hirshfeld_moment_muB": 1.8, "cell's_moment_muB": 1.68, "change_in_the_work_function_eV": -0.14, "atoms_around_the_adatom_A": "Co 0.00 0.00 0.00; Mo -0.98 -1.31 -1.68; Mo 0.91 1.37 -1.68; Cu -1.78 1.26 -1.59; Mo 1.79 -1.27 -1.66; Mo -0.09 0.06 -3.75"}}, "in_the_other_searches": {"PBEsol": {"lowest site": {"place": "a long bridge (the lattice's own site)", "nearest_neighbours_A": "1 Mo at 2.29, 1 Cu at 2.34, 2 Mo at 2.52", "size_of_the_adatom's_moment_muB": 0.83}, "saddle of the easiest hop": {"place": "a short bridge", "nearest_neighbours_A": "1 Mo at 2.21, 1 Cu at 2.28", "size_of_the_adatom's_moment_muB": 1.54}}, "RPBE": {"lowest site": {"place": "0.2 Å from a long bridge (the lattice's own site)", "nearest_neighbours_A": "2 Mo at 2.36, 1 Mo at 2.65", "size_of_the_adatom's_moment_muB": 1.21}, "saddle of the easiest hop": {"place": "a short bridge", "nearest_neighbours_A": "1 Mo at 2.28, 1 Cu at 2.36", "size_of_the_adatom's_moment_muB": 1.85}}}, "clean_surface": {"work_function_eV": {"r²SCAN+rVV10": 4.51, "PBEsol": 4.51, "RPBE": 4.25}, "top_layer's_d_band_centre_from_the_Fermi_level_eV": {"r²SCAN+rVV10": {"Cu": -2.76, "Mo": -0.18}}}, "free_atom": {"moment_muB": {"r²SCAN+rVV10": 3.0, "PBEsol": 3.0, "RPBE": 3.0}}, "notes_on_the_results": {"doubts": ["The separate search in PBEsol gave a lower barrier for exchange with a surface atom. Its saddle isn't quite r²SCAN+rVV10's, so the difference may be a missed path's, and not the functional's.", "The methods give the adatom unlike spins at its lowest site, with 2.0 μB in r²SCAN+rVV10, 0.8 μB in PBEsol and 1.2 μB in RPBE."]}, "run_times": ["r²SCAN+rVV10 relaxation of a bulk metal in the DFT code (1 atoms): 9 s on 8 vCPUs (AMD EPYC).", "r²SCAN+rVV10 relaxation of a clean slab (64 atoms): 422 s on 16 vCPUs (AMD EPYC).", "search for sites and paths on the learned potential PET-OMat-S v1.0.0 (65 atoms): 164 s on 8 vCPUs (Intel Xeon).", "r²SCAN+rVV10 single points that steer the search in the DFT code, 8 runs (65 atoms): 15 to 31 s each on one H100.", "search for sites and paths on the learned potential PET-OMat-S v1.0.0, corrected to the DFT points so far, 9 runs (65 atoms): 254 to 426 s each on 8 vCPUs (AMD EPYC, Intel Xeon).", "r²SCAN+rVV10 points that settle a minimum, and its search for lower states, in the DFT code, 3 runs (65 atoms): 55 to 58 s each on one H100.", "r²SCAN+rVV10 points that settle a saddle, and its search for lower states, in the DFT code, 3 runs (65 atoms): 50 to 83 s each on one H100.", "r²SCAN+rVV10 single point of a clean slab, with the search for lower states, in the DFT code (64 atoms): 36 s on one H100.", "r²SCAN+rVV10 states of a free atom in the DFT code (1 atoms): 152 s on 8 vCPUs (AMD EPYC).", "r²SCAN+rVV10 single points for the adatom's vibrations in the DFT code, 2 runs (65 atoms): 49 to 56 s each on one H100.", "PBEsol relaxation of a bulk metal in the DFT code (1 atoms): 7 s on 8 vCPUs (AMD EPYC).", "PBEsol relaxation of a clean slab, 2 runs (64 atoms): 32 to 422 s each on 16 vCPUs (AMD EPYC).", "PBEsol single point of a clean slab, with the search for lower states, in the DFT code (64 atoms): 243 s on 16 vCPUs (AMD EPYC).", "PBEsol states of a free atom in the DFT code (1 atoms): 26 s on 8 vCPUs (AMD EPYC).", "PBEsol points that settle a minimum, and its search for lower states, in the DFT code, 3 runs (65 atoms): 36 to 45 s each on one H100.", "PBEsol points that settle a saddle, and its search for lower states, in the DFT code, 3 runs (65 atoms): 40 to 54 s each on one H100.", "PBEsol single points that steer the search in the DFT code, 3 runs (65 atoms): 14 to 22 s each on one H100.", "RPBE relaxation of a bulk metal in the DFT code (1 atoms): 7 s on 8 vCPUs (AMD EPYC).", "RPBE relaxation of a clean slab, 2 runs (64 atoms): 35 to 375 s each on 16 vCPUs (AMD EPYC, Intel Xeon).", "RPBE single point of a clean slab, with the search for lower states, in the DFT code (64 atoms): 335 s on 16 vCPUs (AMD EPYC).", "RPBE states of a free atom in the DFT code (1 atoms): 30 s on 8 vCPUs (AMD EPYC).", "RPBE points that settle a minimum, and its search for lower states, in the DFT code, 3 runs (65 atoms): 30 to 36 s each on one H100.", "RPBE points that settle a saddle, and its search for lower states, in the DFT code, 3 runs (65 atoms): 44 to 57 s each on one H100.", "RPBE single points that steer the search in the DFT code, 4 runs (65 atoms): 17 to 22 s each on one H100."]}